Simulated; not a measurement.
{"formula": "Cs2Cu(CO3)2", "space_group": "Fdd2", "property": "band gap", "method": {"name": "HSE06, without phonons or spin–orbit coupling", "program": "dft", "known_error": "In our tests on nine magnetic oxides of copper, HSE06's gap was always wider than the measured one, by 1.4 eV on average."}, "notes": ["HSE06's band edges were sought on its k-mesh, at points where the ground state's bands lie at or near their edges, and where its own levels pointed to a narrower gap. So a place that symmetry doesn't fix is usually taken from those bands, and is only rough.", "Excitations within a partly filled d shell can absorb light far below this gap.", "Coordinates of k are in the reciprocal axes of the conventional cell.", "The remaining notes are on the crystal's structure and ground state.", "r²SCAN can choose the wrong magnetic order, or give one to a crystal that really has none."], "values": {"band_gap_eV": 3.62, "gap_type": "indirect", "valence_top_at": "near k = (1, 0, 0.36)", "conduction_bottom_at": "zone-boundary point k = (1, 1, 0)", "least_direct_gap_eV": 3.68, "least_direct_gap_at": "near k = (1, 0, 0.36)", "sizes_of_the_largest_moments_within_atomic_spheres_μB": {"Cu": 0.74}}, "structure": {"cell": {"a": 12.256, "b": 17.932, "c": 6.986}, "sites": [["Cs", "16b", 0.0813, 0.2006, 0], ["Cu", "8a", 0, 0, 0.3142], ["C", "16b", 0.0889, 0.1283, 0.4902], ["O", "16b", 0.065, 0.0992, 0.6485], ["O", "16b", 0.082, 0.0911, 0.3298], ["O", "16b", 0.1196, 0.1975, 0.4729]], "relaxed_in": "r²SCAN", "starting_structure": "a guess, made by putting other elements into another crystal's structure, and relaxing or resizing it with learned potentials"}, "ground_state": {"method": "r²SCAN", "program": "dft", "energy_above_hull_meV_per_atom": 0, "band_gap_eV": 1.5, "magnetic_order": "antiferromagnetic"}, "run_times": {"this_property": ["HSE06 single point with band energies (22 atoms, 3×3×3 k-mesh, bands at 6 k-points, spin-polarised): 70 s on 16 vCPUs (AMD EPYC)."]}}